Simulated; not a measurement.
{"formula": "Sr2AuZn4Si3", "space_group": "P-4m2", "property": "optical response and colour of a metal", "method": {"name": "r²SCAN", "program": "dft", "known_error": "In our tests on 21 metals, its reflectance near 633 nm missed the measured one by 4 percentage points in the median, but by 19 to 28 in copper, TiN and AuAl₂, and in an earlier test by 38 in VN."}, "notes": ["The spectrum is that of independent particles, without local fields or spin–orbit coupling. The free electrons' damping isn't calculated, but taken as 0.1 eV. The transitions between bands are smeared by 0.1 eV, and their lifetimes, which would smooth peaks and dips, are left out.", "A reflectance is a flat surface's at normal incidence, and the colour is that of its mirror reflection in daylight. They and ε are means over polarisations. The film is free-standing and has that mean ε, and the sunlight is AM1.5G. The sphere is far smaller than the wavelength, and a value for a range is a mean over photon energy. The dip is the lowest clear local minimum from 390 to 750 nm, and its place is only rough.", "The lowest plasmon is taken as the first energy at which ε₁ rises through zero with an ε₂ under 2, or under 5 if that zero is sharp. The strongest peak of energy loss can lie far higher. Over 8 eV ε₁ often grazes zero, so the plasmon can be many eV wide, and another zero could have counted. Its energy hasn't been tested against measurement."], "structure": {"cell": {"a": 4.254, "c": 10.682}, "sites": [["Sr", "2g", 0, 0.5, 0.2539], ["Au", "1a", 0, 0, 0], ["Zn", "1c", 0.5, 0.5, 0.5], ["Zn", "1d", 0, 0, 0.5], ["Zn", "2g", 0, 0.5, 0.862], ["Si", "1b", 0.5, 0.5, 0], ["Si", "2g", 0, 0.5, 0.6316]], "relaxed_in": "r²SCAN", "starting_structure": "a calculated one from the Alexandria database"}, "values": {"unscreened_plasma_energy_of_free_electrons_eV": 4.51, "least_unscreened_plasma_energy_over_polarisations_eV": 2.65, "polarisation_of_plasmon_and_onset": "across c", "lowest_plasmon_eV": 13.18, "interband_onset_eV": null, "reflectance_percent": {"450 nm": 54, "550 nm": 49, "633 nm": 43, "650 nm": 43}, "permittivity_at_633_nm": {"ε1": 7.1, "ε2": 15}, "dip_in_reflectance": {"wavelength_nm": 730, "reflectance_percent": 41}, "interband_ε2": {"0.5 eV": 28, "0.75 eV": 16, "1 eV": 21, "1.25 eV": 14, "1.5 eV": 12, "2 eV": 15, "3 eV": 18, "5 eV": 6.7}, "colour_CIELAB": {"L*": 75, "a*": -2, "b*": -5, "C*": 6}, "sunlight_absorbed_by_an_opaque_piece_percent": 46, "daylight_through_a_10_nm_film_percent": 24, "width_of_hyperbolic_range_eV": 0.1, "absorption_of_a_small_sphere_in_water_um2_per_um3": {"400 to 700 nm": 12, "700 to 1350 nm": 8.2}, "mean_interband_ε2_from_800_to_2500_nm": 17}, "ground_state": {"method": "r²SCAN", "program": "dft", "energy_above_hull_meV_per_atom": 77, "magnetic_order": "none"}, "notes_on_the_results": {"notes": ["The free electrons' plasma energy is 4.51 eV (5.2 across c and 2.6 along c). The plasmon is given for light polarised across c, where the crystal conducts best. That polarisation's ε₁ first rises through zero at 1.60 eV, but with an ε₂ of 9.7 that is too damped to count as a plasmon. The lowest zero that is sharp, or has little loss, is the plasmon at 13.18 eV.", "Up to 8 eV, the mean ε₂ of the transitions between bands has a local peak of 21 at 2.7 eV. For light polarised across c, the ε₂ of the transitions between bands is already over 1 at 0.3 eV, the lowest energy that is looked at, so no onset is given. A clear window, in which it stays under 1 just above the plasmon, is looked for only where the plasmon lies under 5 eV.", "At 633 nm, by axis, ε is 7.1 + 12i across c and 7.2 + 21i along c. Depending on the polarisation, it reflects 39% across c and 51% along c, a contrast of 12 points.", "Between 0.5 and 5 eV, a small sphere of it in water absorbs with its most prominent peak at 1.56 eV, where its cross-section for each volume is 13 μm² per μm³ and ε is −1.1 + 9.9i for the polarisation that absorbs most. By 5 eV that cross-section has risen further, to 79. The sphere's plasmon needs ε₁ near −3.5 and a small ε₂.", "From 0.71 eV to 0.81 eV the crystal is hyperbolic: ε₁ is negative for one polarisation and positive for another, and in both larger in size than ε₂. The loss matters least at 0.76 eV, where ε is −40 + 22i across c and 20 + 19i along c. Its lower end is set by the positive ε₁, and just beyond it ε is 17 + 17i along c. Its upper end is set by the positive ε₁, and just beyond it ε is 22 + 22i along c."]}, "run_times": {"this_property": ["r²SCAN single point with independent-particle optics (10 atoms, 294 k-points, 147-point k-mesh for the optics, 118 bands, k·p interpolation between the k-points): 57 s on 4 vCPUs (AMD EPYC)."]}}